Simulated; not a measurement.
{"formula": "C14H20N2O2", "space_group": "P2_1/c", "property": "orbital make-up of the electronic states", "method": {"name": "r²SCAN+rVV10, with Löwdin's projections of the states", "program": "our DFT code", "known_error": "In our tests on 61 crystals, our DFT code and VASP agreed within 0.05 eV on a centre and 1 point on a share nine times in ten, but another choice of orbitals often changes a share by 10 to 60% of itself, and typically moves a centre by 0.1 eV, or by 0.3 for an early metal's d and 0.7 for a metal's p."}, "notes": ["Our DFT code projects the states on free atoms' orbitals, made orthogonal by Löwdin's method, and our own script averages over energy, so counts and shares are approximate.", "A shell's centre is the mean energy of the middle 80% of its filled states, over all its element's atoms, and its marks are the means around their 10% and 90% points. Its count includes its share of the bonds, so a formally empty shell has one too.", "What a shell has below the lowest energy that is counted, as in the 2s bands of N, O and F, is left out, so its count can be short.", "Energies are from the valence-band top, and states are counted down to −12 eV. A shell may have gaps between its marks, so its centre is a mean and needn't be a level. Weight in a distant band can pull a mark far out, and the centre too.", "The shares of the highest filled and the lowest empty state are means over any states that are degenerate with them. Those within 0.3 eV can differ, since a flatter band nearby can outweigh that state.", "The rest of the states lies in shells that aren't named, such as most elements' outer s, or in no orbital, as between the atoms.", "The remaining notes are on the crystal's structure and ground state.", "In a crystal of molecules, the gap in r²SCAN+rVV10 was typically 35 to 45% narrower than by G₀W₀ in our tests."], "structure": {"cell": {"a": 6.721, "b": 8.019, "c": 11.122, "beta": 91.86}, "sites": [["C", "4e", 0.0209, -0.0038, 0.1763], ["C", "4e", 0.0766, 0.5075, 0.2035], ["C", "4e", 0.2513, 0.6139, 0.4227], ["C", "4e", 0.3334, 0.0976, 0.515], ["C", "4e", 0.361, 0.6323, 0.3067], ["C", "4e", 0.397, 0.5058, 0.1103], ["C", "4e", 0.4334, 0.1038, 0.4078], ["H", "4e", 0.0135, 0.124, 0.867], ["H", "4e", 0.028, 0.0993, 0.6498], ["H", "4e", 0.0262, 0.6215, 0.1564], ["H", "4e", 0.1821, 0.0071, 0.1891], ["H", "4e", 0.206, 0.1788, 0.5249], ["H", "4e", 0.2866, 0.4924, 0.4644], ["H", "4e", 0.2953, 0.7136, 0.4847], ["H", "4e", 0.3402, 0.7602, 0.2717], ["H", "4e", 0.3796, 0.1909, 0.3396], ["H", "4e", 0.48, 0.1166, 0.1729], ["O", "4e", 0.0421, 0.6264, 0.4025], ["N", "4e", 0.2944, 0.5079, 0.2188]], "relaxed_in": "r²SCAN+rVV10", "starting_structure": "a measured one from the Crystallography Open Database"}, "values": {"filled_shells": {"C 2p": {"electrons_per_atom": 2.7, "centre_eV": -5.9, "lower_mark_eV": -9.4, "upper_mark_eV": -2.4}, "H 1s": {"electrons_per_atom": 0.7, "centre_eV": -6.06, "lower_mark_eV": -9.9, "upper_mark_eV": -2.9}, "O 2p": {"electrons_per_atom": 4.2, "centre_eV": -4.55, "lower_mark_eV": -8.2, "upper_mark_eV": -1.8}, "N 2p": {"electrons_per_atom": 3.3, "centre_eV": -4.83, "lower_mark_eV": -9.2, "upper_mark_eV": -0.4}}, "shares_within_0.3_eV_of_the_valence_band_top_percent": {"C 2p": 43, "N 2p": 43, "H 1s": 9, "the rest": 5}, "shares_within_0.3_eV_of_the_conduction_band_bottom_percent": {"C 2p": 88, "H 1s": 2, "the rest": 9}, "shares_of_the_highest_filled_state_percent": {"C 2p": 43, "N 2p": 43, "H 1s": 9, "O 2p": 1, "the rest": 5}, "shares_of_the_lowest_empty_state_percent": {"C 2p": 86, "H 1s": 3, "the rest": 11}}, "ground_state": {"method": "r²SCAN+rVV10", "program": "our DFT code", "energy_above_hull_meV_per_atom": 185, "magnetic_order": "none"}, "notes_on_the_results": {"notes": ["The remaining notes are on the crystal's structure and ground state.", "Its volume ends 5% smaller than in the measured structure from which it began. The calculation leaves out thermal and zero-point expansion."]}, "run_times": {"this_property": ["Our DFT code, r²SCAN+rVV10 single point with density of states (76 atoms, 36 k-points, 315-point k-mesh for the density of states): 83 s on 16 vCPUs (AMD EPYC)."]}}